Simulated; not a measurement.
{"fragment": "CpH", "formula": "C5H6", "abbreviations": {"CpH": "cyclopentadiene, C5H6"}, "face": "ScSi(010)", "about": "Part of a network of reactions for the thermal atomic layer deposition of ScSi on itself. The slab was cut from the crystal at rev-vdW-DF2's lattice (a = 3.975, b = 9.870, c = 3.658 Å), and is 7.6 Å thick, with its lowest 50% of atoms held and Sc and Si outermost. In rev-vdW-DF2 it had the lowest surface energy of 26 endings of 9 low-index faces that aren't polar, each in its smallest cell, at chemical potentials midway between those of the film's equilibria with its two neighbouring solids. In rev-vdW-DF2's tests of this slab with Cl, CO and an adatom, a finer k-mesh than the energies' moved an energy of adsorption by up to 0.01 eV (0.6%), a wider cell (where the site was the same) by 0.007 eV (0.3%), and more held layers by 0.02 eV (1.1%), where the percentages are of those energies' mean size. Its low work function can bring the program's warning of density in the vacuum, but 7.5 Å more vacuum moved the energies of HN(CH₃)₂, CH₃ and Br by at most 0.001 eV (0.1% of their binding).", "method": "Plane-wave PAW DFT. rev-vdW-DF2 made the structures and vibrations, from starts that learned potentials proposed, and r²SCAN+rVV10, optB88-vdW and RPBE are single points on those structures. optB88-vdW is close kin to rev-vdW-DF2, so their agreement shows little, and RPBE has no dispersion, so it binds large fragments too weakly. A star marks what is adsorbed. Each fragment is alone in its cell on a clean face, where a film that grows is crowded and rough. Energies are electronic, with no zero-point energy unless they say so. The slab is Sc32Si32, with its lowest 32 atoms held, in a cell of 1.16 nm² by 25 Å, with a dipole correction. Its k-mesh is 2×2 shifted for structures and 3×3 for energies, which are extrapolated from a Gaussian smearing of 0.2 eV. Each energy had a search for lower electronic states. rev-vdW-DF2's also tested for a magnet, and the other methods have spin only where it found one. Free molecules and solids were relaxed in rev-vdW-DF2 too, in cells and meshes of their own, and each method has one cutoff for them and the slab. Atoms count as bonded within 1.22 times the sum of their covalent radii plus 0.1 Å, and hollows of different stacking aren't told apart. Wavenumbers are with the slab held still, so by the reduced mass the stretch of a bond to one of its atoms is too low, by up to about half where that atom is much the lighter.", "search": "The learned potential PET-MAD relaxed 112 starts, which were made by docking it at random sites. It then tried 96 changes to the lowest. Another learned potential relaxed 144 more starts. DFT relaxed 5 of the proposed structures.", "known_errors": ["Against 9 binding energies of H, O and small molecules on Ru, Rh and Ir, derived from measurements, the mean absolute error was 0.33 eV (29% of the mean size) in rev-vdW-DF2, 0.49 (43%) in r²SCAN+rVV10, 0.33 (29%) in optB88-vdW and 0.29 (25%) in RPBE. In rev-vdW-DF2, all of them were too strong. RPBE's error is mostly that of NH₃ and two alkanes, which it binds too weakly or not at all. In rev-vdW-DF2, 7 differences between them of over 0.2 eV (0.61 on average) were 25% off, and 100% had the right sign. So rev-vdW-DF2 missed our pass mark (0.2 eV and 25%, with differences under 50% off and 85% right in sign). Trends between faces are barely tested. No measured case had a halogen, a precursor or a large ligand, or was on Mo or a compound.", "A random 75 early fragments were searched again, about three times as hard and from another seed. In rev-vdW-DF2 that found a state over 0.1 eV lower (3% of a mean formation energy) in 6 of them, by at most 0.8 eV. The larger ones among them had had about 50 to 65 starts on PET-MAD, where later ones have 112."], "adsorption_energy_eV": {"reaction": "CpH(g) → CpH*", "rev-vdW-DF2": -1.43, "r²SCAN+rVV10": -1.5, "optB88-vdW": -1.49, "RPBE": -0.31, "range": "1.19 eV, 101% of their mean size (0.07 eV without RPBE)", "signs": "agree"}, "formation_energy_eV": {"reaction": "5 CH4(g) → CpH* + 7 H2(g)", "rev-vdW-DF2": 4.57, "r²SCAN+rVV10": 5.27, "optB88-vdW": 4.49, "RPBE": 6.19, "range": "1.70 eV, 33% of their mean size (0.78 eV without RPBE)", "signs": "agree"}, "desorption": {"about": "Whole, by detailed balance with an ideal gas, assuming that every collision sticks with no barrier, on 15 sites a nm². It may react sooner. The adsorbate's atoms vibrate harmonically on a rigid slab, with imaginary modes and those under 50 cm⁻¹ raised to that, which understates the entropy of what is loosely bound.", "°C": [200, 300, 400], "rev-vdW-DF2_zero_point_change_on_adsorbing_eV": -0.06, "free_energy_of_adsorption_at_10_Pa_eV": {"rev-vdW-DF2": [-0.22, 0.04, 0.29], "r²SCAN+rVV10": [-0.29, -0.03, 0.23], "optB88-vdW": [-0.28, -0.02, 0.23]}, "log10_rate_constant_per_s": {"rev-vdW-DF2": [1.7, 4.3, 6.1], "r²SCAN+rVV10": [0.9, 3.7, 5.6], "optB88-vdW": [1.0, 3.8, 5.7], "range": [0.8, 0.6, 0.5]}, "unbound_at_this_structure_or_too_weakly_bound_for_a_rate_in": ["RPBE"]}, "in_rev-vdW-DF2": {"bonded": "C to 1 Sc (×3); C to 2 Sc", "bonds_to_the_slab_Å": {"C1–Sc(s)": [2.54], "C3–Sc(s)": [2.6], "C5–Sc(s)": [2.61, 2.68], "C10–Sc(s)": [2.54]}, "own_bonds_Å": {"C1–C3": 1.39, "C3–C5": 1.46, "C5–C7": 1.54, "C1–C10": 1.45, "C7–C10": 1.55}, "bader_charge_e": -1.14, "bader_charges_e": {"C1": -0.17, "C3": -0.16, "C5": -0.35, "C7": -0.02, "C10": -0.33}, "work_function_eV": {"clean": 2.93, "with_it": 2.95}, "d_band_centre_of_the_bonded_atoms_when_clean_eV": 1.38, "largest_move_of_a_slab_atom_Å": 0.31, "wavenumbers_cm-1": "53 90 105 193 230 249 342 507 624 677 713 772 804 827 841 904 933 996 1021 1056 1127 1200 1260 1262 1353 1397 1433 2528 2843 2940 2956 2993 3015", "poses_and_their_eV_above_it_on_the_structures_mesh": [["C to 1 Sc (×3); C to 2 Sc", 0.0], ["C to 1 Sc (×3); C to 2 Sc; H to 1 Sc", 0.0], ["C to 1 Sc (×2); C to 2 Sc (×2)", 0.06], ["C to 1 Sc (×4); H to 2 Sc", 0.29]], "structure_Å": "C1 0.00 0.00 2.38; H2 0.07 1.07 2.64; C3 1.10 -0.85 2.34; H4 2.12 -0.51 2.56; C5 0.71 -2.23 2.09; H6 1.25 -3.00 2.66; C7 -0.82 -2.20 2.29; H8 -1.09 -2.56 3.30; H9 -1.41 -2.90 1.61; C10 -1.23 -0.72 2.12; H11 -2.13 -0.38 2.66; Sc(s) -0.40 1.14 0.14; Sc(s) 2.36 -1.41 0.14; Sc(s) 0.12 -3.87 0.15; Sc(s) -2.70 -1.31 0.13"}, "run_times": ["a search for a fragment's poses with the learned potential PET-MAD (75 atoms): 446 s on 16 vCPUs (Intel Xeon).", "relaxations with a learned potential, and not DFT (75 atoms): 16 s on one shared H100.", "rev-vdW-DF2 relaxation of a slab, 6 runs (64 to 75 atoms): 66 to 470 s each on 16 vCPUs (AMD EPYC, Intel Xeon).", "rev-vdW-DF2 single point on a slab, with a search for lower electronic states, 4 runs (64 to 75 atoms): 26 to 270 s each on 16 vCPUs (AMD EPYC, Intel Xeon).", "r²SCAN+rVV10 single point on a slab, with a search for lower electronic states, 2 runs (64 to 75 atoms): 99 to 221 s each on 16 vCPUs (AMD EPYC, Intel Xeon).", "optB88-vdW single point on a slab, with a search for lower electronic states, 2 runs (64 to 75 atoms): 34 to 101 s each on 16 vCPUs (AMD EPYC, Intel Xeon).", "RPBE single point on a slab, with a search for lower electronic states, 2 runs (64 to 75 atoms): 48 to 93 s each on 16 vCPUs (Intel Xeon).", "rev-vdW-DF2 force constants of an adsorbate by finite differences in the DFT code, 2 runs (75 atoms): 665 to 927 s each on 16 vCPUs (AMD EPYC, Intel Xeon)."]}